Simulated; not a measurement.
{"formula": "HgCd4Te5", "space_group": "R3m", "property": "infrared spectrum", "method": {"name": "r²SCAN+rVV10, from the harmonic vibrations at Γ and the Born charges, with the response to a field in r²SCAN", "program": "dft", "known_error": "In our tests of r²SCAN on 200 measured infrared and Raman lines of 41 crystals, half of the frequencies were within 1.6% and nine in ten within 7%, soft ones worst, but no intensity was compared with a measurement."}, "notes": ["By symmetry, the optical modes are 9A1 + 9E, seen in both Raman and infrared spectra.", "Only a few kinds of bond are examined in naming a mode's motion, so it may also stretch others.", "The lines are at their harmonic, transverse frequencies. Stability away from Γ wasn't calculated. Intensities are areas, averaged over directions and for a mole of the formula as it's written. A relative one has the largest as 100. Brackets give the direction of the field that is absorbed. Only the main shares of the kinetic energy are given.", "The remaining notes are on the crystal's structure and ground state.", "The ground state's two gaps alone don't show whether spin–orbit coupling has inverted the bands.", "Without spin–orbit coupling, a narrow gap in r²SCAN+rVV10 of a compound of Sb, Te, Hg or Tl can be too wide as well as too narrow.", "With spin–orbit coupling a gap in r²SCAN+rVV10 is usually too narrow, unless the bands are inverted, so it needn't be nearer the real one than the gap without."], "caution": "Some of these results are doubtful; see the notes after them.", "structure": {"cell": {"a": 4.61, "c": 56.435}, "sites": [["Hg", "3a", 0, 0, 0], ["Cd", "3a", 0, 0, 0.2], ["Cd", "3a", 0, 0, 0.3999], ["Cd", "3a", 0, 0, 0.5999], ["Cd", "3a", 0, 0, 0.8], ["Te", "3a", 0, 0, 0.0501], ["Te", "3a", 0, 0, 0.25], ["Te", "3a", 0, 0, 0.45], ["Te", "3a", 0, 0, 0.6499], ["Te", "3a", 0, 0, 0.85]], "relaxed_in": "r²SCAN+rVV10", "starting_structure": "a calculated one from the Alexandria database"}, "values": {"infrared_active_lines": 18, "strongest_line_cm-1": 141, "its_intensity_km_per_mol": 505, "total_intensity_km_per_mol": 1288, "highest_polar_longitudinal_frequency_cm-1": 164, "lines": [{"frequency_cm-1": 17, "symmetry": "E (⊥ c)", "relative_intensity": 0, "raman_active": true, "kinetic_energy": "Hg 47%, Te 37%, Cd 16%"}, {"frequency_cm-1": 20, "symmetry": "E (⊥ c)", "relative_intensity": 0, "raman_active": true, "kinetic_energy": "Te 50%, Cd 50%"}, {"frequency_cm-1": 24, "symmetry": "E (⊥ c)", "relative_intensity": 0, "raman_active": true, "kinetic_energy": "Cd 48%, Te 46%"}, {"frequency_cm-1": 26, "symmetry": "E (⊥ c)", "relative_intensity": 0, "raman_active": true, "kinetic_energy": "Cd 53%, Te 47%"}, {"frequency_cm-1": 53, "symmetry": "A1 (∥ c)", "relative_intensity": 0, "raman_active": true, "kinetic_energy": "Te 40%, Hg 36%, Cd 24%"}, {"frequency_cm-1": 59, "symmetry": "A1 (∥ c)", "relative_intensity": 0, "raman_active": true, "kinetic_energy": "Te 51%, Cd 49%"}, {"frequency_cm-1": 90, "symmetry": "A1 (∥ c)", "relative_intensity": 1, "raman_active": true, "kinetic_energy": "Cd 40%, Te 32%, Hg 28%"}, {"frequency_cm-1": 100, "symmetry": "A1 (∥ c)", "relative_intensity": 0, "raman_active": true, "kinetic_energy": "Cd 59%, Te 41%"}, {"frequency_cm-1": 114, "symmetry": "E (⊥ c)", "relative_intensity": 51, "raman_active": true, "kinetic_energy": "Te 67%, Hg 31%", "motion": "stretches Hg–Te"}, {"frequency_cm-1": 130, "symmetry": "A1 (∥ c)", "relative_intensity": 49, "raman_active": true, "kinetic_energy": "Te 67%, Cd 18%", "motion": "stretches Hg–Te and Cd–Te"}, {"frequency_cm-1": 141, "symmetry": "E (⊥ c)", "relative_intensity": 100, "raman_active": true, "kinetic_energy": "Cd 52%, Te 48%", "motion": "stretches Cd–Te"}, {"frequency_cm-1": 142, "symmetry": "E (⊥ c)", "relative_intensity": 0, "raman_active": true, "kinetic_energy": "Cd 50%, Te 50%", "motion": "stretches Cd–Te"}, {"frequency_cm-1": 144, "symmetry": "E (⊥ c)", "relative_intensity": 11, "raman_active": true, "kinetic_energy": "Te 52%, Cd 48%", "motion": "stretches Cd–Te"}, {"frequency_cm-1": 144, "symmetry": "E (⊥ c)", "relative_intensity": 8, "raman_active": true, "kinetic_energy": "Te 52%, Cd 48%", "motion": "stretches Cd–Te"}, {"frequency_cm-1": 144, "symmetry": "A1 (∥ c)", "relative_intensity": 31, "raman_active": true, "kinetic_energy": "Te 60%, Cd 36%", "motion": "stretches Cd–Te"}, {"frequency_cm-1": 149, "symmetry": "A1 (∥ c)", "relative_intensity": 0, "raman_active": true, "kinetic_energy": "Te 59%, Cd 41%", "motion": "stretches Cd–Te"}, {"frequency_cm-1": 156, "symmetry": "A1 (∥ c)", "relative_intensity": 3, "raman_active": true, "kinetic_energy": "Te 51%, Cd 48%", "motion": "stretches Cd–Te"}, {"frequency_cm-1": 160, "symmetry": "A1 (∥ c)", "relative_intensity": 0, "raman_active": true, "kinetic_energy": "Cd 51%, Te 49%", "motion": "stretches Cd–Te"}]}, "ground_state": {"method": "r²SCAN+rVV10", "program": "dft", "energy_above_hull_meV_per_atom": 2, "magnetic_order": "none"}, "notes_on_the_results": {"notes": ["The Born charges, as means over directions and each element's atoms, are 2.77 for Hg, 2.26 for Cd and −2.36 for Te.", "The lowest vibration at Γ, at 17 cm⁻¹, is too near zero to tell whether the crystal would distort.", "Spin–orbit coupling may invert the bands, and these values, which leave it out, could then be far off."]}, "run_times": {"this_property": ["r²SCAN+rVV10 finite-difference Γ-point phonons with their ground state (10 atoms, 128 k-points): 2.5 min on 16 vCPUs (AMD EPYC).", "r²SCAN DFPT permittivity and Born charges with their ground state (10 atoms, 128 k-points, further k-points of its own for the field's response): 1.7 min on 16 vCPUs (AMD EPYC).", "Together these used 68 vCPU-minutes."]}}